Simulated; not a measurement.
{"formula": "Rb3NaAu2As2", "space_group": "Pm", "property": "relaxed structure and formation energy", "method": {"name": "r²SCAN+rVV10", "program": "dft"}, "notes": ["A learned potential took the relaxation's first steps, and DFT finished it. No distortion of lower symmetry was looked for, except any that an order of spins or orbitals brings, so the crystal may be unstable against one.", "The values with spin–orbit coupling rest on a further run, with no atom moved. All the others leave it out.", "The hull is built from a list of measured and predicted phases of these elements, in the same method. Most of those were relaxed by a learned potential and then loosely by DFT, which in a few left the potential's cell as it was.", "In our tests the cohesive energies of 22 transition metals missed by 0.4 eV per atom on average, and a compound carries its elements' errors in proportion.", "A label such as Rb1 counts that element's sites, in the structure's order.", "The formation energy is relative to bcc Rb, bcc Na, fcc Au and grey As.", "Our list of phases has no other structure of this formula, so none was compared."], "caution": "Some of these results are doubtful; see the notes after them.", "values": {"formation_energy_eV_per_atom": -0.544, "energy_above_hull_meV_per_atom": 33, "cohesive_energy_eV_per_atom": 2.72, "band_gap_eV": 1.05, "gap_is_direct": false, "least_direct_gap_eV": 1.12, "density_g_per_cm3": 5.72, "volume_Å3_per_atom": 29.89, "magnetic_order": "none", "formation_energy_with_spin_orbit_eV_per_atom": -0.54, "band_gap_with_spin_orbit_eV": 0.98, "least_direct_gap_with_spin_orbit_eV": 1.06, "dimensions_of_bonding": 3, "is_polar": true, "nearest_neighbours_Å": {"Au–As": 2.5, "Na–As": 3.16, "Rb–As": 3.36, "Rb–Na": 3.45}, "neighbours": {"Rb1": "4 As (1 at 3.45, 1 at 3.48 and 2 at 3.82 Å), 3 Rb (1 at 3.47 and 2 at 3.76 Å) and 4 Au (2 at 3.60 and 2 at 3.71 Å)", "Rb2": "4 As (1 at 3.36, 1 at 3.43 and 2 at 3.47 Å), 4 Rb (1 at 3.47, 2 at 3.89 and 1 at 4.00 Å), 4 Au (2 at 3.59 and 2 at 3.90 Å) and 2 Na at 3.75 Å", "Rb3": "2 Na at 3.45 and 3.84 Å, 4 Au (2 at 3.55 and 2 at 3.66 Å), 4 As (2 at 3.57 and 2 at 3.70 Å) and 4 Rb (2 at 3.76 and 2 at 3.89 Å)", "Na": "4 As (1 at 3.16, 2 at 3.45 and 1 at 3.85 Å), 2 Au at 3.27 Å and 4 Rb (1 at 3.45, 2 at 3.75 and 1 at 3.84 Å)", "Au": "2 As at 2.50 Å (173° apart), 2 Au at 3.06 and 3.11 Å, 1 Na at 3.27 Å and 5 Rb at 3.55 to 3.71 Å", "As1": "2 Au at 2.50 Å (75° apart), 6 Rb at 3.36 to 3.70 Å and 2 Na at 3.45 Å", "As2": "2 Au at 2.50 Å (77° apart), 1 Na at 3.16 Å and 6 Rb (2 at 3.47, 2 at 3.57 and 2 at 3.82 Å)"}, "lowest_mixture_of_other_formulas": [{"formula": "Rb2AuAs", "space_group": "Cmcm", "share_of_atoms": 0.75, "formation_energy_eV_per_atom": -0.584, "structure_is_by_analogy": true}, {"formula": "Na2AuAs", "space_group": "Cmcm", "share_of_atoms": 0.25, "formation_energy_eV_per_atom": -0.556, "structure_is_from": "the Materials Project"}], "energy_above_that_mixture_meV_per_atom": 33}, "structure": {"cell": {"a": 6.213, "b": 6.169, "c": 6.465, "beta": 105.22}, "sites": [["Rb", "1a", 0, 0, 0], ["Rb", "1a", 0.3586, 0, 0.6702], ["Rb", "1b", 0.0735, 0.5, 0.3434], ["Na", "1b", 0.6939, 0.5, 0.6483], ["Au", "2c", 0.5414, 0.2478, 0.1885], ["As", "1a", 0.7923, 0, 0.4506], ["As", "1b", 0.3265, 0.5, 0.9071]], "relaxed_in": "r²SCAN+rVV10", "before_relaxation": {"source": "a calculated one from the Open Quantum Materials Database", "space_group": "Pm", "cell": {"a": 6.367, "b": 6.411, "c": 6.44, "beta": 105.52}, "sites": [["Rb", "1a", 0, 0, 0], ["Rb", "1a", 0.3571, 0, 0.6654], ["Rb", "1b", 0.0595, 0.5, 0.3496], ["Na", "1b", 0.6774, 0.5, 0.6696], ["Au", "2c", 0.5375, 0.2502, 0.1905], ["As", "1a", 0.7864, 0, 0.4453], ["As", "1b", 0.3157, 0.5, 0.9129]]}}, "notes_on_the_results": {"notes": ["Through its 4 As, Na shares corners with 4 Na (Na–As–Na 125 to 126°). That count leaves out Rb and Au.", "No moments survive from a start with parallel spins.", "The band gap is indirect, from the zone-boundary point k = (0.5, 0, −0.5) to Γ. The least direct gap lies at Γ. Here k is in the reciprocal axes of the conventional cell.", "At its size, the gap in r²SCAN+rVV10 is typically 20 to 40% too narrow, by our tests, and can be under half the real one."], "on_the_method": {"known_error": "On compounds with a large volume per atom in our tests, it missed measured formation enthalpies by 0.06 eV per atom and volumes by 1.7% on average. Its competing phases and elements may have used any of our builds. Put on one zero, their energies agreed within 0.13 meV per atom in nine of ten, but about one magnetic run in fifty ended in another state."}}, "run_times": {"relaxation_and_ground_state": ["The learned potential PET-MAD, first guess at the structure, which DFT may not use (8 atoms): 17 s on 4 vCPUs (AMD EPYC).", "r²SCAN+rVV10 single point, 3 runs (8 atoms): from 12 s (24 k-points) to 33 s (150 k-points) on 4 vCPUs (Intel Xeon), summing to 71 s.", "r²SCAN+rVV10 relaxation (8 atoms, 36 k-points, 6 steps): 26 s on 4 vCPUs (Intel Xeon).", "r²SCAN+rVV10 single point with band energies (8 atoms, 36 k-points, bands at 112 k-points): 16 s on 16 vCPUs (Intel Xeon).", "r²SCAN+rVV10 single point with band energies (8 atoms, 36 k-points, bands at 10 k-points): 15 s on 4 vCPUs (Intel Xeon).", "r²SCAN+rVV10+SOC single point with band energies (8 atoms, 24 k-points, bands at 14 k-points): 19 s on 16 vCPUs (Intel Xeon).", "Together these used 18 vCPU-minutes."]}}